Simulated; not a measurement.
{"formula": "V2MoSn", "space_group": "P4/mmm", "property": "Bader charges", "method": {"name": "r²SCAN, with Bader's analysis of the density", "program": "our DFT code", "known_error": "In our tests on over 100 crystals, our DFT code's and VASP's mean charges of an element differed by 0.01 e in the median, and by about 0.3 e at most, in perchlorates, where our DFT code's match a calculation with all the electrons."}, "notes": ["A Bader charge is not an oxidation state: in a salt it's usually smaller, and in an alloy it also counts how the atoms share the space.", "Our own script averages the atoms' charges, and gives any maximum of the density on a bond between two like atoms of a non-metal or metalloid to those atoms.", "Electrons between the atoms, as in an electride, count as an atom's unless the density has a maximum there.", "The values leave out spin–orbit coupling.", "The remaining notes are on the crystal's structure and ground state.", "r²SCAN puts grey tin, the reference for Sn, about 0.1 eV per atom too far below white tin, the metal (against the real difference in Mehl et al., arXiv:2010.07168). So a metal's formation energy can be about 0.1 eV too high for each Sn atom, as our fit to measured intermetallics also finds, with a wide scatter. That changes its energy above the hull only where elemental Sn is a competing phase."], "caution": "The crystal's structure or ground state is in some doubt; see the notes after the results.", "structure": {"cell": {"a": 3.287, "c": 5.83}, "sites": [["V", "2g", 0, 0, 0.2223], ["Mo", "1c", 0.5, 0.5, 0], ["Sn", "1d", 0.5, 0.5, 0.5]], "relaxed_in": "r²SCAN", "starting_structure": "a calculated one from the Alexandria database"}, "values": {"mean_charges_e": {"V": 0.59, "Mo": -0.51, "Sn": -0.66}, "mean_basin_volumes_Å3": {"V": 11.8, "Mo": 18.0, "Sn": 21.4}}, "ground_state": {"method": "r²SCAN", "program": "our DFT code", "energy_above_hull_meV_per_atom": 107, "magnetic_order": "ferromagnetic", "kind_of_order_is_decided_in_this_method": false}, "notes_on_the_results": {"notes": ["The remaining notes are on the crystal's structure and ground state.", "The magnetic order is undecided, since the lowest states are too close to rank with confidence. DFT often gives a metal weak moments that the real one lacks, so this one's may not be real."]}, "run_times": {"this_property": ["Our DFT code, r²SCAN single point with Bader charges (4 atoms, 3,136 k-points, spin-polarised): 3.1 min on 4 vCPUs (Intel Xeon)."]}}